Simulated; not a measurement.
{"formula": "LiBiP2O7", "space_group": "P2_1", "property": "spin–orbit splittings at the band edges", "method": {"name": "r²SCAN with spin–orbit coupling", "program": "dft", "known_error": "In our tests on 11 semiconductors with no atom heavier than tellurium, r²SCAN's split-off energies were typically 5% under the measured ones (in Carrier and Wei, arXiv:cond-mat/0403409), while its gaps are usually too narrow, and its spin splittings have had only one test against measurement (Sakano et al., arXiv:1205.3005)."}, "notes": ["The bands, and so the gap, were made self-consistent with spin–orbit coupling, with no atom moved.", "Coordinates of k are in the reciprocal axes of the conventional cell.", "The remaining notes are on the crystal's structure and ground state.", "With spin–orbit coupling a gap in r²SCAN is usually too narrow, so it needn't be nearer the real one than the gap without."], "caution": "The crystal's structure or ground state is in some doubt; see the notes after the results.", "structure": {"cell": {"a": 4.757, "b": 8.958, "c": 7.346, "beta": 111.1}, "sites": [["Li", "2a", 0.1932, 0, 0.1515], ["Bi", "2a", 0.2376, 0.3482, 0.2507], ["P", "2a", 0.1323, 0.0591, 0.5639], ["P", "2a", 0.4242, 0.673, 0.063], ["O", "2a", 0.1769, 0.5641, 0.4221], ["O", "2a", 0.1434, 0.1005, 0.3678], ["O", "2a", 0.2373, 0.5293, 0.036], ["O", "2a", 0.2321, 0.8124, 0.0362], ["O", "2a", 0.2684, 0.9042, 0.6342], ["O", "2a", 0.3904, 0.1686, 0.0684], ["O", "2a", 0.3456, 0.1812, 0.7145]], "relaxed_in": "r²SCAN", "starting_structure": "a calculated one from the Materials Project"}, "values": {"r²SCAN_gap_without_the_coupling_eV": 4.93, "r²SCAN_gap_with_the_coupling_eV": 3.95, "valence_top_at": "near k = (0, 0, 0.25)", "conduction_bottom_at": "near k = (0.33, 0, −0.54)", "valence_spin_splitting_meV": 6, "conduction_spin_splitting_meV": 130}, "ground_state": {"method": "r²SCAN", "program": "dft", "energy_above_hull_meV_per_atom": 24, "magnetic_order": "none"}, "notes_on_the_results": {"notes": ["Without the coupling, neither edge is a threefold level that lies clear of the other bands, so no split-off energy is given.", "Spins at the valence edge: the band's two branches lie 6.0 meV apart. The edge is a valley away from the k-points at which time reversal makes them meet, so it has no linear coefficient.", "Spins at the conduction edge: the band's two branches lie 132 meV apart. The edge is a valley away from the k-points at which time reversal makes them meet, so it has no linear coefficient. Of such points the band comes nearest to the edge at the zone-boundary point k = (0.5, 0, −0.5), 50 meV higher, near which its branches part by 2αk, with α of 0.41 eV Å roughly along [1 0 0], 0.19 along [0 1 0], and next to nothing at right angles to both.", "The remaining notes are on the crystal's structure and ground state.", "The crystal's relaxation moved far from the starting structure.", "The crystal lies 24 meV per atom above another structure of this formula, one from the Materials Project in space group P2_1/c.", "Without spin–orbit coupling, a wide gap in r²SCAN of an oxide of Bi is typically within about 10% of the measured edge of absorption."]}, "run_times": {"this_property": ["r²SCAN+SOC single point with band energies (22 atoms, 36 k-points, with a search for the band edges over many further k-points): 2.0 min on 16 vCPUs (Intel Xeon)."]}}